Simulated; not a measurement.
{"material": "Im-3m Mo(110) on Fm-3m Fe₃Si(110)", "family": "joints between two conductors", "design": {"substrate": "Fe3Si", "film": "Mo", "fit": 1}, "method": "One abrupt interface between two stoichiometric slabs in vacuum, at 0 K, with the film strained to the substrate. Indices are on the axes of each space group's standard setting. Each crystal was relaxed beforehand in r²SCAN+rVV10 in VASP. The learned potential PET-MAD ranked its faces and endings, and with D3 chose the arrangement, and but for magnetic metals and some other magnets set the film's thinning and inner displacements and each slab's far face, which DFT holds as they are. r²SCAN+rVV10 in our DFT code (PAW, 480 eV, dipole correction) relaxed up to 6 Å on each side of the interface, and the same atoms of each slab alone, for up to three pairs of endings. The values are those of the pair with the highest work of separation less the cost of its two cuts, which is the potential's less what the bare slabs gain in DFT.", "check_against_measurements": {"summary": "The works were compared with published values for 30 pairs. The 6 pairs of solid elements, whose values rest on estimated surface energies, were 0.27 J/m² off (root mean square), but the 24 of a metal on a carbide, nitride or boride, mostly measured as liquid drops and then raised by 28% (the median by which the solid metals' calculated surface energies exceed their liquids' measured surface tensions), were 1.3 J/m² too high on average, and their differences hardly beat predicting none (1.15 against 1.26 J/m²). The work functions of 41 faces, nearly all of elements, were 0.31 eV off, and 0.11 eV too low on average. Works between other compounds, and the distance, are unchecked. About a fifth of the library was added after this comparison: most of its magnets, ordered alloys and semimetals, every crystal of over 24 atoms, and those with Pr, Nd or a noble gas.", "properties": {"work of separation": {"bar": "missed, with an error in a change of 1.18 J/m², against a bar of 0.45 and 1.44 for predicting no change", "least_change_taken_as_resolved": "1.45 J/m²"}, "contact potential": {"bar": "missed, with an error in a change of 0.41 eV, against a bar of 0.30 and 0.82 for predicting no change", "least_change_taken_as_resolved": "0.45 eV"}}}, "warnings": ["r²SCAN often makes a magnetic metal's moments too large, as it may Fe₃Si's.", "Nothing tests whether the two crystals would react, or whether this interface could be grown. Other faces, endings or oxygen contents can give very different values."], "substrate": {"formula": "Fe3Si", "space_group": "Fm-3m", "lattice_lengths_A": [5.609, 5.609, 5.609], "face": "(110)", "cells_in_the_ending": 1, "outer_planes_before_relaxing": "Fe₃Si, Fe₃Si at 2.0 Å", "bare_work_function_eV": 4.82}, "film": {"formula": "Mo", "space_group": "Im-3m", "lattice_lengths_A": [3.149, 3.149, 3.149], "face": "(110)", "cells_in_the_ending": 1, "outer_planes_before_relaxing": "Mo, Mo at 2.2 Å", "note": "The lattice lengths are the unstrained crystal's, and the bare levels the strained film's.", "bare_work_function_eV": 4.54}, "fit": "6 cells of Mo(110) on 2 of Fe₃Si(110), with [1-1-1] along [001], in 44.5 Å² and 84 atoms; the film is strained by +2.8% and +2.8% in the plane and −2.2% along its normal", "values": {"work_of_separation_J_per_m2": 4.96, "shortest_distance_across_A": 2.49, "contact_potential_eV": -0.28}, "standard_errors": {}, "definitions": {"work_of_separation_J_per_m2": "The energy to part the interface into two relaxed slabs, with the film still strained.", "shortest_distance_across_A": "The shortest distance between an atom of the substrate and one of the film.", "contact_potential_eV": "The film's work function less the substrate's, on the bare faces that join."}, "search": ["the learned potential PET-MAD, with D3's dispersion, relaxed 32 placings, and has a work of separation of 5.65 J/m² for this one", "Fe₃Si ends, before relaxing and in one cell of its face, in Fe₃Si, Fe₃Si at 2.0 Å", "the potential has no spin, and was given Cr in place of Fe", "in the search, magnetic Fe₃Si kept its bulk's structure throughout"], "other_endings": [], "bonding": "shortest distance across 2.49 Å (Mo–Fe, the film's atom first); contacts within 1.17 times their covalent radii and 0.7 Å of both atoms' shortest: Mo–Fe 36.0 per nm² at 2.49–2.96 Å, Mo–Si 9.0 per nm² at 2.63–2.68 Å", "magnetism": ["bulk Fe₃Si is ferromagnetic, with 2.1 to 2.6 µB on Fe and 6.5 µB for each formula unit, which came lowest from 10 collinear starts in VASP's r²SCAN before it was relaxed, by 89 meV for each magnetic atom; longer and non-collinear orders weren't tried, and the real crystal's may differ", "in our DFT code's spheres, which differ from VASP's, its magnetic atoms nearest the interface have 2.3 to 2.7 µB on Fe, against 2.7 to 2.8 µB on Fe at the bare face; inside the slab they have 2.1 to 2.6 µB on Fe", "with spins started as in the bulk, the joined cell has 81.1 µB, and its parts 84.5"], "moments_of_the_structures_atoms_bohr_magnetons": [2.81, 2.66, 2.66, -0.11, 2.65, 2.1, 2.11, -0.09, 2.65, 2.15, 2.15, -0.09, 2.64, 2.13, 2.13, -0.09, 2.68, 2.11, 2.13, -0.09, 2.66, 2.31, 2.33, -0.06, 2.81, 2.66, 2.66, -0.11, 2.64, 2.11, 2.1, -0.09, 2.65, 2.13, 2.13, -0.09, 2.63, 2.13, 2.12, -0.09, 2.68, 2.0, 2.0, -0.09, 2.59, 2.29, 2.26, -0.07, -0.02, 0.0, -0.01, -0.01, -0.01, -0.03, -0.01, 0.0, -0.01, -0.01, -0.0, -0.05, -0.01, -0.0, -0.01, -0.0, -0.0, -0.01, -0.01, 0.0, -0.01, -0.0, -0.02, -0.11, -0.01, 0.0, -0.01, -0.0, -0.0, -0.1, -0.01, -0.0, -0.01, -0.0, -0.0, -0.02], "structure": {"cell_A": [[0.0, 5.609, 0.0], [-7.932, 0.0, 0.0], [0.0, 0.0, 36.0]], "symbols": "Fe Fe Fe Si Fe Fe Fe Si Fe Fe Fe Si Fe Fe Fe Si Fe Fe Fe Si Fe Fe Fe Si Fe Fe Fe Si Fe Fe Fe Si Fe Fe Fe Si Fe Fe Fe Si Fe Fe Fe Si Fe Fe Fe Si Mo Mo Mo Mo Mo Mo Mo Mo Mo Mo Mo Mo Mo Mo Mo Mo Mo Mo Mo Mo Mo Mo Mo Mo Mo Mo Mo Mo Mo Mo Mo Mo Mo Mo Mo Mo", "substrate_atoms": 48, "positions_from_the_learned_potential_A": [[-1.98, 2.8, 6.58], [-3.97, 4.21, 6.58], [-3.97, 1.4, 6.58], [-1.98, 0.0, 6.58], [-3.97, 0.0, 8.56], [-1.98, 1.4, 8.56], [-1.98, 4.21, 8.56], [-3.97, 2.8, 8.56], [-1.98, 2.8, 10.54], [-3.97, 4.21, 10.54], [-3.97, 1.4, 10.54], [-1.98, 5.61, 10.54], [-3.97, 0.0, 12.53], [-1.98, 1.4, 12.53], [-1.98, 4.21, 12.53], [-3.97, 2.8, 12.53], [-1.98, 2.8, 14.51], [-3.97, 4.21, 14.51], [-3.97, 1.4, 14.51], [-1.98, 0.0, 14.51], [-3.97, 0.0, 16.49], [-1.98, 1.4, 16.49], [-1.98, 4.21, 16.49], [-3.97, 2.8, 16.49], [-5.95, 2.8, 6.58], [0.0, 4.21, 6.58], [0.0, 1.4, 6.58], [-5.95, 0.0, 6.58], [0.0, 0.0, 8.56], [-5.95, 1.4, 8.56], [-5.95, 4.21, 8.56], [0.0, 2.8, 8.56], [-5.95, 2.8, 10.54], [0.0, 4.21, 10.54], [0.0, 1.4, 10.54], [-5.95, 5.61, 10.54], [0.0, 0.0, 12.53], [-5.95, 1.4, 12.53], [-5.95, 4.21, 12.53], [0.0, 2.8, 12.53], [-5.95, 2.8, 14.51], [0.0, 4.21, 14.51], [0.0, 1.4, 14.51], [-5.95, 0.0, 14.51], [0.0, 0.0, 16.49], [-5.95, 1.4, 16.49], [-5.95, 4.21, 16.49], [0.0, 2.8, 16.49], [-4.02, 1.36, 29.42], [-2.7, 2.3, 27.38], [-4.02, 1.36, 25.18], [-2.71, 2.3, 23.01], [-4.03, 1.35, 20.83], [-2.66, 2.33, 18.67], [-6.66, 2.29, 29.42], [-5.34, 3.23, 27.38], [-6.67, 2.3, 25.18], [-5.34, 3.23, 23.01], [-6.66, 2.29, 20.86], [-5.37, 3.19, 18.66], [-1.38, 3.23, 29.42], [-0.06, 4.17, 27.38], [-1.38, 3.23, 25.18], [-0.06, 4.17, 23.02], [-1.38, 3.24, 20.86], [-0.06, 4.17, 18.71], [-4.02, 4.16, 29.42], [-2.7, 5.1, 27.38], [-4.02, 4.16, 25.18], [-2.7, 5.1, 23.02], [-4.02, 4.18, 20.83], [-2.62, 5.16, 18.69], [-6.66, 5.1, 29.42], [-5.34, 0.43, 27.38], [-6.67, 5.1, 25.18], [-5.34, 0.43, 23.02], [-6.67, 5.08, 20.86], [-5.43, 0.37, 18.68], [-1.38, 0.42, 29.42], [-0.06, 1.36, 27.38], [-1.38, 0.43, 25.18], [-0.05, 1.36, 23.02], [-1.37, 0.44, 20.86], [-0.04, 1.39, 18.71]], "relaxed_positions_A": [[-1.98, 2.8, 6.58], [-3.97, 4.21, 6.58], [-3.97, 1.4, 6.58], [-1.98, 0.0, 6.58], [-3.97, 0.0, 8.56], [-1.98, 1.4, 8.56], [-1.98, 4.21, 8.56], [-3.97, 2.8, 8.56], [-1.98, 2.8, 10.54], [-3.97, 4.21, 10.54], [-3.97, 1.4, 10.54], [-1.98, 5.61, 10.54], [-3.97, 0.0, 12.52], [-1.98, 1.4, 12.52], [-1.98, 4.2, 12.53], [-3.97, 2.81, 12.55], [-1.97, 2.8, 14.49], [-3.96, 4.22, 14.53], [-3.97, 1.4, 14.52], [-1.98, -0.0, 14.5], [-3.97, 0.02, 16.47], [-1.97, 1.38, 16.53], [-1.98, 4.15, 16.55], [-3.97, 2.81, 16.46], [-5.95, 2.8, 6.58], [0.0, 4.21, 6.58], [0.0, 1.4, 6.58], [-5.95, 0.0, 6.58], [0.0, 0.0, 8.56], [-5.95, 1.4, 8.56], [-5.95, 4.21, 8.56], [0.0, 2.8, 8.56], [-5.95, 2.8, 10.54], [0.0, 4.21, 10.54], [0.0, 1.4, 10.54], [-5.95, 5.61, 10.54], [0.0, 0.0, 12.51], [-5.95, 1.4, 12.53], [-5.95, 4.21, 12.53], [0.0, 2.8, 12.53], [-5.96, 2.82, 14.5], [0.0, 4.22, 14.48], [-0.0, 1.38, 14.49], [-5.95, 0.01, 14.51], [0.0, -0.0, 16.47], [-5.96, 1.45, 16.55], [-5.96, 4.24, 16.53], [0.01, 2.8, 16.4], [-4.02, 1.37, 29.43], [-2.7, 2.3, 27.38], [-4.02, 1.37, 25.19], [-2.69, 2.3, 23.01], [-4.03, 1.36, 20.87], [-2.71, 2.34, 18.71], [-6.66, 2.3, 29.43], [-5.34, 3.24, 27.38], [-6.66, 2.3, 25.19], [-5.35, 3.24, 23.01], [-6.66, 2.3, 20.86], [-5.33, 3.19, 18.71], [-1.37, 3.24, 29.43], [-0.05, 4.17, 27.38], [-1.38, 3.24, 25.19], [-0.05, 4.18, 23.02], [-1.38, 3.24, 20.86], [-0.05, 4.16, 18.69], [-4.02, 4.17, 29.43], [-2.7, 5.11, 27.38], [-4.02, 4.17, 25.19], [-2.7, 5.1, 23.02], [-4.02, 4.18, 20.87], [-2.64, 5.16, 18.73], [-6.66, 5.11, 29.43], [-5.34, 0.43, 27.38], [-6.66, 5.11, 25.19], [-5.34, 0.44, 23.02], [-6.67, 5.1, 20.85], [-5.4, 0.38, 18.73], [-1.37, 0.43, 29.43], [-0.05, 1.37, 27.38], [-1.38, 0.43, 25.19], [-0.05, 1.36, 23.02], [-1.37, 0.44, 20.85], [-0.04, 1.4, 18.69]], "largest_force_eV_per_A": 0.048}, "run_times": ["structure search with the learned potential PET-MAD and D3 (84 atoms): 87 s on 16 vCPUs (AMD EPYC).", "r²SCAN+rVV10 relaxation of a slab in our DFT code, 3 runs (36 to 84 atoms): 28 to 384 s each on 16 vCPUs (AMD EPYC, Intel Xeon).", "r²SCAN+rVV10 single point of a slab in our DFT code, 3 runs (36 to 84 atoms): 18 to 500 s each on 16 vCPUs (AMD EPYC, Intel Xeon)."]}